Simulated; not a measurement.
{"material": "amorphous SiO₂/largely crystalline HfO₂ with an oxide layer of 75% Pr and 25% Sr", "family": "dipole layers between amorphous silica and largely crystalline hafnia", "design": {"dopant": "Sr", "codopant": "Pr", "share": 75}, "added_cations_1e14_per_cm2": {"Pr": 5.44, "Sr": 1.81}, "method": "Learned potentials made this structure. NEP89 quenched the two films, and PET-MAD relaxed them, and then, with every mass set to 25 u, melted the middle of the stack at 5000 K, held it at 3200 K for 4.5 ps, cooled it to 1400 K in 9 ps and then to 100 K, and relaxed it. r²SCAN in our DFT code at 500 eV (PAW, Γ point, dipole correction) then relaxed it for up to 12 steps, towards 0.12 eV/Å. Atoms tagged 0 stayed where the potentials put them, and those tagged 2 moved as one body. The undoped stacks' and crystalline oxides' values were calculated beforehand in our DFT code, with the same PAW files. A threshold shift is the vacuum step of a blank, which is the same stack with a layer of HfO₂, less this stack's. The learned potential is poor for open 4f shells, so it melted La in place of Pr, and only the DFT relaxation tells the two apart. There Pr is trivalent, with its 4f electrons held in the core, so their levels are left out of the gap.", "check_against_measurements": "This method missed its check: for six elements, differences between mean shifts were 0.32 V off, where 0.25 was allowed and predicting no change gives 0.44. That supports a large change's direction, and not its size. The other quantities are unchecked. No measured shift was compared for Pr. Measured with Sr alone, in other stacks: the most negative of five caps of unknown dose (Kirsch et al., Applied Physics Letters, 2008), whose shifts were 0.25 to 0.6 V in size (Sivasubramani et al., VLSI Symposium 2007).", "limits": "There is no silicon channel, gate metal or fixed charge, and the layer was put at the interface by hand. The potentials have no explicit long-range electrostatics. PET-MAD's energies favour large dipoles more than r²SCAN's do, so it probably exaggerates differences between layers. The slab's free faces can set its gap. The melt's height is fixed by an assumed volume for each oxide, which the added thickness mostly repeats.", "note": "This is one small glass. Its step scatters from glass to glass by 0.6 to 1.2 V, depending on the layer, so only the mean of many is a prediction. A state's shares are as our DFT code divides it among the atoms, and another division would give other shares.", "caution": "Some of these results are doubtful; see the notes after them.", "zero_of_the_shifts": "The blank only adds HfO₂ to HfO₂, which should shift nothing, yet its vacuum step lies 0.26 ± 0.05 V from that of the stack with no layer, for an unknown cause. So the zero of these shifts is unsure by about that much, and those from the blank were mostly more negative than the measured ones.", "threshold_shift_of_all_cells_V": {"mean": -0.801, "standard_error": 0.067, "cells": 128, "mean_from_the_stack_with_no_layer": -0.536}, "r2SCAN": {"vacuum_step_hafnia_less_silica_eV": -0.57, "slab_gap_eV": 4.18, "highest_filled_state_shares": {"O": 0.95, "Si": 0.0, "Hf": 0.03, "Pr": 0.01, "Sr": 0.01}, "lowest_empty_state_shares": {"O": 0.4, "Si": 0.01, "Hf": 0.58, "Pr": 0.01, "Sr": 0.0}, "threshold_shift_V": -1.07, "largest_force_left_eV_per_angstrom": 0.086, "dopants": {"Pr": {"effective_coordination_number": 5.64, "oxygen_bond_angstrom": 2.433, "share_of_its_oxygens_on_Si": 0.52, "share_of_its_oxygens_on_Hf": 0.6}, "Sr": {"effective_coordination_number": 5.04, "oxygen_bond_angstrom": 2.543, "share_of_its_oxygens_on_Si": 0.83, "share_of_its_oxygens_on_Hf": 0.33}}, "Si_O_Si_bridges": 38, "oxygens_on_one_Si": 19, "O_O_bonds": 0}, "HSE06_on_that_structure": {"vacuum_step_hafnia_less_silica_eV": -0.686, "slab_gap_eV": 5.209}, "structure_from_the_learned_potentials": {"cell_angstrom": [10.5, 10.5, 29.0], "elements": "O O Si O Si O Si O O O O Si O Si O O Si O O O O O O Si O O O O Si O O O Si Si Si O O Si O O Si O Si O O Si Si O O Si O Si Si O Si Si O O O O O O O O O O O Si O O Si Si O O Hf Hf O O O Hf Hf O O O O Hf Hf O Hf O Hf Hf O O O O O O O Hf Hf O O O O O O O O O Hf Hf O O O Hf Hf O O Hf O Hf O O O O Hf O Hf Hf O Hf Hf O O O O O Hf O Hf O O O Pr O O O Pr O O O Pr O O O O Sr Pr Pr Sr O Pr", "tags": "0000110011101101010100000011000010000101101100111010111101000110010010101112212211121221222121112122111121111221121212222122211122211222121212211111111111111111111", "positions_angstrom": [[2.664, 7.051, 7.381], [5.564, 3.476, 7.852], [6.219, 0.589, 6.882], [2.446, 10.055, 8.792], [4.127, 4.32, 11.652], [7.452, 10.325, 10.365], [6.163, 3.412, 6.352], [1.375, 8.033, 5.348], [8.5, 8.537, 14.952], [6.745, 6.664, 10.018], [9.703, 8.431, 12.031], [8.824, 4.387, 7.17], [5.09, 5.677, 11.685], [1.396, 2.422, 17.637], [7.292, 1.156, 7.994], [0.516, 6.256, 11.892], [5.41, 6.345, 5.858], [4.103, 7.121, 9.72], [6.736, 7.254, 5.549], [2.577, 6.84, 13.557], [0.376, 8.959, 7.6], [8.032, 5.595, 7.85], [9.531, 3.603, 8.41], [0.558, 3.048, 8.432], [3.46, 4.846, 8.431], [6.916, 9.828, 6.148], [0.034, 1.666, 18.186], [0.116, 2.025, 14.306], [0.179, 8.973, 6.001], [4.008, 6.889, 5.164], [3.392, 2.081, 8.452], [5.607, 4.732, 5.534], [1.748, 5.656, 12.784], [7.649, 8.38, 6.34], [3.836, 6.4, 8.308], [9.908, 4.815, 6.029], [5.872, 1.86, 5.885], [7.894, 6.994, 14.99], [5.21, 6.528, 7.457], [1.0, 8.138, 10.019], [0.717, 1.362, 10.826], [7.77, 8.082, 7.95], [5.328, 7.05, 10.79], [9.262, 6.815, 9.909], [9.162, 8.438, 5.702], [3.307, 0.58, 7.83], [7.963, 6.813, 8.926], [1.968, 1.145, 11.782], [8.345, 0.789, 13.597], [0.934, 4.253, 5.924], [2.599, 4.829, 11.658], [4.21, 3.451, 8.716], [7.413, 1.189, 9.614], [7.588, 10.331, 20.022], [0.978, 9.438, 9.041], [9.408, 1.957, 13.202], [0.987, 2.714, 5.302], [4.552, 3.523, 10.298], [1.383, 4.032, 7.453], [1.86, 5.415, 5.29], [4.829, 0.07, 7.578], [0.998, 2.734, 9.933], [0.222, 0.112, 9.878], [2.594, 0.757, 6.375], [7.766, 3.491, 6.37], [1.306, 4.589, 13.94], [0.278, 0.039, 5.495], [2.464, 6.873, 5.761], [5.428, 8.312, 11.75], [0.528, 1.597, 7.684], [10.378, 7.436, 10.966], [1.073, 1.298, 6.154], [7.377, 2.57, 10.307], [6.789, 7.122, 13.78], [5.933, 7.158, 17.75], [2.373, 8.658, 23.415], [0.902, 8.661, 22.022], [4.921, 1.557, 18.186], [8.873, 8.669, 21.814], [2.375, 1.656, 23.414], [8.541, 8.492, 19.653], [8.519, 3.087, 16.019], [7.412, 6.693, 19.411], [1.227, 10.409, 23.836], [9.7, 5.297, 17.992], [2.374, 5.154, 23.412], [10.29, 3.407, 22.299], [2.275, 5.661, 18.573], [7.627, 5.159, 23.399], [3.672, 6.907, 23.785], [5.037, 6.908, 22.309], [3.616, 1.677, 19.715], [3.671, 10.407, 23.79], [7.279, 8.77, 17.97], [10.107, 10.394, 20.03], [7.793, 1.278, 17.989], [8.874, 1.658, 21.817], [1.168, 6.616, 16.303], [0.906, 5.157, 22.016], [5.035, 10.408, 22.312], [3.819, 5.135, 19.638], [4.536, 7.084, 16.084], [4.865, 10.437, 20.201], [1.935, 8.359, 18.602], [3.619, 8.662, 21.829], [5.04, 5.22, 18.028], [7.598, 3.47, 19.307], [4.672, 3.396, 20.234], [9.909, 8.482, 18.196], [6.149, 8.659, 22.016], [5.038, 3.407, 22.309], [8.753, 5.073, 19.696], [9.98, 3.394, 20.246], [6.151, 1.656, 22.022], [10.034, 6.852, 20.187], [10.292, 6.908, 22.298], [3.52, 8.848, 19.702], [8.924, 6.911, 23.767], [6.481, 10.406, 23.834], [7.626, 8.66, 23.401], [8.877, 5.16, 21.814], [4.194, 0.876, 16.241], [1.227, 3.408, 23.836], [8.922, 10.411, 23.777], [3.623, 1.655, 21.828], [2.356, 0.09, 19.664], [0.789, 10.069, 18.274], [0.244, 10.005, 16.321], [7.629, 1.657, 23.405], [10.289, 10.411, 22.302], [3.671, 3.404, 23.785], [6.261, 10.434, 18.508], [8.945, 1.683, 19.657], [6.151, 5.159, 22.015], [6.482, 3.412, 23.83], [1.229, 6.906, 23.83], [4.532, 6.98, 20.086], [8.922, 3.41, 23.77], [0.572, 6.736, 18.2], [3.623, 5.154, 21.829], [9.939, 4.061, 15.117], [0.905, 1.659, 22.02], [6.483, 6.91, 23.829], [4.75, 8.92, 18.121], [6.608, 3.324, 17.276], [6.092, 0.234, 16.29], [9.145, 5.938, 14.74], [9.875, 1.664, 11.685], [7.674, 9.256, 12.465], [7.183, 6.478, 16.369], [2.354, 3.024, 18.836], [2.276, 1.075, 17.18], [4.518, 8.149, 14.119], [4.152, 2.717, 15.671], [1.105, 3.496, 16.457], [8.894, 3.504, 13.328], [4.463, 3.416, 12.903], [7.25, 4.305, 11.848], [2.57, 2.124, 13.717], [8.684, 0.353, 15.969], [0.392, 8.143, 14.676], [3.604, 10.42, 14.585], [2.977, 5.292, 16.17]]}, "structure_after_r2SCAN": {"cell_angstrom": [10.5, 10.5, 29.0], "elements": "O O Si O Si O Si O O O O Si O Si O O Si O O O O O O Si O O O O Si O O O Si Si Si O O Si O O Si O Si O O Si Si O O Si O Si Si O Si Si O O O O O O O O O O O Si O O Si Si O O Hf Hf O O O Hf Hf O O O O Hf Hf O Hf O Hf Hf O O O O O O O Hf Hf O O O O O O O O O Hf Hf O O O Hf Hf O O Hf O Hf O O O O Hf O Hf Hf O Hf Hf O O O O O Hf O Hf O O O Pr O O O Pr O O O Pr O O O O Sr Pr Pr Sr O Pr", "tags": "0000110011101101010100000011000010000101101100111010111101000110010010101112212211121221222121112122111121111221121212222122211122211222121212211111111111111111111", "positions_angstrom": [[2.664, 7.051, 7.381], [5.564, 3.476, 7.852], [6.219, 0.589, 6.882], [2.446, 10.055, 8.792], [4.007, 4.327, 11.587], [7.333, 10.452, 10.374], [6.163, 3.412, 6.352], [1.375, 8.033, 5.348], [8.438, 8.413, 14.682], [6.705, 6.673, 9.971], [9.677, 8.438, 11.94], [8.824, 4.387, 7.17], [5.05, 5.642, 11.635], [1.436, 1.993, 17.309], [7.292, 1.156, 7.994], [0.381, 6.184, 11.833], [5.41, 6.345, 5.858], [4.064, 7.148, 9.698], [6.736, 7.254, 5.549], [2.513, 6.523, 13.42], [0.376, 8.959, 7.6], [8.032, 5.595, 7.85], [9.531, 3.603, 8.41], [0.558, 3.048, 8.432], [3.46, 4.846, 8.431], [6.916, 9.828, 6.148], [0.044, 1.206, 17.715], [-0.051, 1.696, 14.136], [0.179, 8.973, 6.001], [4.008, 6.889, 5.164], [3.392, 2.081, 8.452], [5.607, 4.732, 5.534], [1.65, 5.428, 12.55], [7.649, 8.38, 6.34], [3.836, 6.4, 8.308], [9.908, 4.815, 6.029], [5.872, 1.86, 5.885], [7.879, 6.853, 14.636], [5.21, 6.528, 7.457], [0.991, 8.095, 9.985], [0.64, 1.31, 10.76], [7.77, 8.082, 7.95], [5.288, 7.018, 10.751], [9.215, 6.762, 9.894], [9.162, 8.438, 5.702], [3.307, 0.58, 7.83], [7.934, 6.808, 8.902], [1.868, 0.984, 11.699], [8.137, 0.779, 13.369], [0.934, 4.253, 5.924], [2.525, 4.922, 11.275], [4.21, 3.451, 8.716], [7.363, 1.315, 9.622], [7.616, 9.814, 19.564], [0.984, 9.418, 9.033], [9.258, 1.923, 13.043], [0.987, 2.714, 5.302], [4.529, 3.459, 10.312], [1.383, 4.032, 7.453], [1.86, 5.415, 5.29], [4.829, 0.07, 7.578], [0.997, 2.699, 9.919], [0.151, 0.071, 9.8], [2.594, 0.757, 6.375], [7.766, 3.491, 6.37], [1.209, 4.239, 13.578], [0.278, 0.039, 5.495], [2.464, 6.873, 5.761], [5.37, 8.318, 11.655], [0.528, 1.597, 7.684], [10.339, 7.416, 10.912], [1.073, 1.298, 6.154], [7.364, 2.731, 10.243], [6.877, 6.935, 13.345], [5.858, 6.651, 17.336], [2.388, 8.102, 22.901], [0.918, 8.105, 21.507], [4.975, 1.041, 17.764], [8.888, 8.113, 21.3], [2.39, 1.1, 22.9], [8.568, 7.958, 19.153], [8.519, 2.851, 15.782], [7.473, 6.122, 18.955], [1.242, 9.853, 23.322], [9.713, 4.739, 17.363], [2.389, 4.598, 22.898], [10.306, 2.851, 21.785], [2.326, 5.172, 18.004], [7.642, 4.603, 22.885], [3.687, 6.351, 23.271], [5.052, 6.352, 21.795], [3.594, 1.12, 19.225], [3.686, 9.851, 23.276], [7.235, 8.206, 17.603], [10.113, 9.864, 19.536], [7.795, 0.772, 17.534], [8.889, 1.102, 21.303], [0.98, 5.909, 15.78], [0.921, 4.601, 21.502], [5.05, 9.852, 21.798], [3.805, 4.537, 19.118], [4.489, 6.613, 15.732], [4.876, 9.882, 19.704], [1.972, 7.834, 18.031], [3.634, 8.106, 21.315], [5.059, 4.634, 17.523], [7.612, 2.948, 18.872], [4.695, 2.822, 19.725], [9.937, 7.966, 17.682], [6.164, 8.103, 21.502], [5.053, 2.851, 21.795], [8.783, 4.528, 19.17], [10.02, 2.873, 19.733], [6.166, 1.1, 21.508], [10.101, 6.266, 19.639], [10.307, 6.352, 21.784], [3.536, 8.302, 19.198], [8.939, 6.355, 23.253], [6.496, 9.85, 23.32], [7.641, 8.104, 22.887], [8.892, 4.604, 21.3], [4.237, 0.406, 15.854], [1.242, 2.852, 23.322], [8.937, 9.855, 23.263], [3.638, 1.099, 21.314], [2.355, -0.501, 19.28], [0.828, 9.556, 17.853], [0.396, 9.644, 15.907], [7.644, 1.101, 22.891], [10.304, 9.855, 21.788], [3.686, 2.848, 23.271], [6.306, 9.908, 18.058], [8.941, 1.191, 19.182], [6.166, 4.603, 21.501], [6.497, 2.856, 23.316], [1.244, 6.35, 23.316], [4.545, 6.423, 19.512], [8.937, 2.854, 23.256], [0.623, 6.217, 17.708], [3.638, 4.598, 21.314], [9.929, 4.067, 15.152], [0.92, 1.103, 21.506], [6.498, 6.354, 23.314], [4.725, 8.471, 17.603], [6.498, 2.785, 16.848], [6.11, -0.217, 15.798], [9.161, 5.859, 14.41], [9.77, 1.668, 11.531], [7.585, 9.23, 12.355], [7.122, 6.182, 15.908], [2.311, 2.602, 18.57], [2.397, 0.668, 16.962], [4.402, 7.868, 13.84], [4.187, 2.274, 15.364], [1.268, 3.024, 16.071], [8.876, 3.477, 13.237], [3.962, 3.589, 12.989], [7.612, 4.7, 11.714], [2.303, 1.902, 13.689], [8.887, 0.223, 15.572], [0.357, 7.831, 14.351], [3.45, 9.964, 14.297], [3.054, 4.829, 15.591]]}, "notes_on_the_results": {"known_limit": "Where our DFT code holds a lanthanide's 4f shell in the core, it uses pslibrary's PAW files with an added f projector. That projector was set by agreement with VASP, so a repeat in VASP isn't wholly independent. "}, "run_times": ["melt and quench of 2 cells with the learned potential PET-MAD, 64 runs (163 atoms): 2,326 to 5,967 s each on 4 vCPUs (AMD EPYC, Intel Xeon).", "r²SCAN relaxation in our DFT code, 128 runs (163 atoms): 181 to 1,067 s each on 16 vCPUs (AMD EPYC, Intel Xeon).", "HSE06 single point in our DFT code, 4 runs (163 atoms): 485 to 1,467 s each on 16 vCPUs (AMD EPYC, Intel Xeon)."]}